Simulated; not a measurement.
{"formula": "VP2O6", "space_group": "C2/c", "property": "relaxed structure and formation energy", "method": {"name": "r²SCAN+U (U = 1 eV on V)", "program": "dft", "known_error": "On oxides and halides with a U in our tests, it missed measured formation enthalpies by 0.03 eV per atom and volumes by 1% on average. Its competing phases and elements may have used one too. Put on one zero, their energies agreed within 0.13 meV per atom in nine of ten, but about one magnetic run in fifty ended in another state."}, "notes": ["A learned potential took the relaxation's first steps, and DFT finished it. No distortion of lower symmetry was looked for, except any that an order of spins or orbitals brings, so the crystal may be unstable against one.", "The hull is built from a list of measured and predicted phases of these elements, in the same method. Most of those were relaxed by a learned potential and then loosely by DFT, which in a few left the potential's cell as it was.", "The energies of the metals with a U, and of O₂, F₂ and Cl₂, each have a shift that is fitted to measured formation enthalpies.", "A label such as O1 counts that element's sites, in the structure's order.", "The formation energy is relative to V's fitted energy, black P (measured enthalpies usually start from red P or else from white P, which lies higher) and O₂'s fitted energy.", "Its gap is called direct or indirect in the zone of the magnetic cell, which is twice as large as the crystal's primitive cell and folds its bands.", "In our tests on oxides, the gap in r²SCAN with a U missed measured ones by 0.5 eV on average, and was about as often too wide as too narrow.", "r²SCAN+U can choose the wrong magnetic order, or give one to a crystal that really has none."], "caution": "Some of these results are doubtful; see the notes after them.", "structure": {"cell": {"a": 9.903, "b": 8.915, "c": 4.987, "beta": 107.14}, "sites": [["V", "4e", 0, 0.1018, 0.25], ["P", "8f", 0.21, 0.4094, 0.2341], ["O", "8f", 0.1314, 0.0757, 0.6728], ["O", "8f", 0.1481, 0.2576, 0.1941], ["O", "8f", 0.1476, 0.4973, 0.4519]], "relaxed_in": "r²SCAN+U (U = 1 eV on V)", "before_relaxation": {"source": "a calculated one from the Alexandria database", "space_group": "C2/c", "cell": {"a": 9.999, "b": 9.175, "c": 5.051, "beta": 106.88}, "sites": [["V", "4e", 0, 0.1091, 0.25], ["P", "8f", 0.2117, 0.4118, 0.237], ["O", "8f", 0.1301, 0.0724, 0.6716], ["O", "8f", 0.1494, 0.2634, 0.1981], ["O", "8f", 0.1492, 0.498, 0.4549]]}}, "values": {"formation_energy_eV_per_atom": -2.441, "energy_above_hull_meV_per_atom": 16, "band_gap_eV": 3.2, "gap_is_direct": true, "least_direct_gap_eV": 3.2, "density_g_per_cm3": 3.3, "volume_Å3_per_atom": 11.69, "magnetic_order": "antiferromagnetic", "kind_of_order_is_decided_in_this_method": true, "net_moment_μB_per_formula_unit": 0.0, "dimensions_of_bonding": 3, "is_polar": false, "nearest_neighbours_Å": {"P–O": 1.48, "V–O": 2.1}, "neighbours": {"V": "6 O (2 at 2.10, 2 at 2.14 and 2 at 2.15 Å) [VO₆ octahedron, angles 83 to 101°]", "P": "4 O at 1.48 to 1.60 Å", "O1": "1 P at 1.51 Å and 2 V at 2.14 and 2.15 Å", "O2": "1 P at 1.48 Å and 1 V at 2.10 Å (P–O–V 150°)", "O3": "2 P at 1.59 and 1.60 Å (137° apart)"}, "shortest_distances_of_other_pairs_Å": {"V–V": 3.08}, "lowest_mixture_of_other_formulas": [{"formula": "VP3O9", "space_group": "Cc", "share_of_atoms": 0.578, "formation_energy_eV_per_atom": -2.471, "structure_is_from": "the Materials Project"}, {"formula": "VPO4", "space_group": "Cmcm", "share_of_atoms": 0.4, "formation_energy_eV_per_atom": -2.574, "structure_is_from": "the Materials Project"}, {"formula": "P", "share_of_atoms": 0.022}], "energy_above_that_mixture_meV_per_atom": 16}, "notes_on_the_results": {"notes": ["Through its 6 O, V shares edges with 2 V, and corners with 6 P. Through its 4 O, P shares corners with 3 V and 2 P (P–O–P 137°).", "Learned potentials relaxed some other structures of this formula and put them higher, and DFT didn't calculate them, so one may still be lower.", "The relaxed crystal is itself among the listed phases.", "Occupations of the d shells' natural orbitals, out of 1 for each spin, with U = 1 eV on V: V, majority 0.99, 0.98 × 2, 0.12 × 2 and minority 0.11 × 2, 0.04 × 2, 0.03."]}, "run_times": {"relaxation_and_ground_state": ["The learned potential PET-OMat, first guess at the structure, which DFT may not use (18 atoms): 12 s on 4 vCPUs (AMD EPYC).", "r²SCAN+U single point, 7 runs (18 atoms): from 10 s (30 k-points, light settings) to 15 s (30 k-points, spin-polarised, light settings) on 4 vCPUs (AMD EPYC), summing to 83 s.", "r²SCAN+U single point, 10 runs (spin-polarised): from 7 s (36 atoms, 16 k-points, light settings) to 22 s (36 atoms, 96 k-points) on 16 vCPUs (AMD EPYC), summing to 97 s.", "r²SCAN+U relaxation, 2 runs (spin-polarised, 8 steps): 18 s (18 atoms, 45 k-points) and 20 s (36 atoms, 24 k-points) on 16 vCPUs (AMD EPYC).", "r²SCAN+U single point with band energies, 2 runs (36 atoms, 96 k-points, spin-polarised): 24 s (bands at 5 k-points) and 44 s (bands at 66 k-points) on 16 vCPUs (AMD EPYC).", "Together these used 60 vCPU-minutes."]}}